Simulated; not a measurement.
{"formula": "LaPt2", "space_group": "Fd-3m", "property": "surface energy and work function", "of": {"face": "(1 0 0)", "termination": "half a plane of La, with 2 Pt at 0.98 Å beneath it as cut"}, "method": {"name": "r²SCAN on a slab", "program": "dft", "known_error": "In our r²SCAN tests, work functions were 0.2 eV too low on average and up to 0.7 (37 faces of 16 crystals), and five elements' mean surface energies within 21% of measurement; compounds' are untested."}, "notes": ["The surface stress is rough: in our test on one face of a metal, it went from 0.8 to 1.9 N/m with the mesh and the thickness.", "The cut leaves half of one plane on each side, and a face that ends in a whole plane can have very different values.", "The cut breaks 32.7 La–Pt (3.24 Å), 13.1 Pt–Pt (2.77 Å) and 6.5 La–La (3.39 Å) bonds per nm², for the two new faces together.", "The slab is bare and stoichiometric. A learned potential (PET-OMat) chose its cut and starting positions, from which r²SCAN relaxed it. A reconstruction may have been missed, and no other thickness was tried.", "The values leave out spin–orbit coupling."], "structure": {"origin_choice": 2, "cell": {"a": 7.823}, "sites": [["La", "8a", 0.125, 0.125, 0.125], ["Pt", "16d", 0.5, 0.5, 0.5]], "relaxed_in": "r²SCAN", "starting_structure": "a measured one from the Crystallography Open Database", "slab": {"atoms": 48, "thickness_A": 15.6, "surface_cell": {"a": 7.82, "b": 7.82, "gamma": 90.0}}}, "values": {"surface_energy_J_per_m2": 1.26, "work_function_eV": 2.91, "tensile_surface_stress_averaged_over_directions_N_per_m": 1.4, "outer_atoms_move_out_from_slab_middle_A": {"La": -0.2}}, "ground_state": {"method": "r²SCAN", "program": "dft", "energy_above_hull_meV_per_atom": 10, "magnetic_order": "none"}, "run_times": {"this_property": ["The learned potential PET-OMat, first guess at the structure, which DFT may not use (6 atoms): 14 s on 4 vCPUs (AMD EPYC).", "The learned potential PET-OMat, screening and relaxations of candidate slabs, 3 runs (at most 112 atoms): from 40 s (1 face) to 3.9 min (7 faces) on 16 vCPUs, summing to 5.8 min.", "r²SCAN relaxation in a fixed cell, 7 runs (cell with vacuum): from 20 s (18 atoms, 49 k-points, 5 steps) to 2.4 min (36 atoms, 28 k-points, 7 steps) on 16 vCPUs, summing to 11 min.", "r²SCAN single point, 9 runs: from 20 s (12 atoms, 833 k-points) to 1.8 min (36 atoms, 60 k-points, cell with vacuum) on 16 vCPUs (AMD EPYC), summing to 8.3 min.", "r²SCAN single point, 2 runs (6 atoms): 54 s (1,500 k-points) and 96 s (1,680 k-points) on 4 vCPUs (AMD EPYC).", "Together these used 6.8 vCPU-hours.", "These runs were for 7 cuts of its faces together."]}}